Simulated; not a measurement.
{"formula": "BiAlSe3", "space_group": "Ama2", "property": "refractive index and optical absorption", "method": {"name": "r²SCAN with spin–orbit coupling, by independent particles, with the shift that would give HSE06's gap without the coupling, and without excitons, local fields or phonons", "program": "dft", "known_error": "In our tests it missed 15 measured gaps of compounds of Tl, Pb or Bi by 0.4 eV on average, mostly too low, and eight refractive indices were 4% too high."}, "notes": ["Each transition is smeared by 0.1 eV, which limits how well an onset is placed.", "Local fields would lower the index and the absorption most for light polarised perpendicular to its layers. In our tests on four layered semiconductors, that index less the one within the layers was 0.2 to 0.6 too high, so a large birefringence may be half the real one, and a small one many times too small or of the wrong sign.", "The remaining notes are on the crystal's structure and ground state.", "Without spin–orbit coupling, the gap in r²SCAN+rVV10 of a compound of Pb, Bi or Po can be far wider than the real one, as it is in PbTe and Bi₂Te₃.", "With spin–orbit coupling a gap in r²SCAN+rVV10 is usually too narrow, so it needn't be nearer the real one than the gap without."], "caution": "Some of these results are doubtful; see the notes after them.", "values": {"refractive_index_at_long_wavelengths": 3.0, "electronic_permittivity": 9.02, "refractive_index_at_589_nm": 3.89, "refractive_index_at_589_nm_by_polarisation": {"along a": 4.02, "along b": 3.8, "along c": 3.84}, "birefringence_at_long_wavelengths": 0.084, "birefringence_at_589_nm": 0.216, "abbe_number": null, "onset_of_direct_absorption_at_1_per_μm_eV": 1.88, "onset_above_band_gap_eV": 0.27, "onset_of_direct_absorption_at_10_per_μm_eV": 2.13, "direct_absorption_at_589_nm_per_μm": 9.4, "efficiency_of_an_ideal_solar_cell_0.5_μm_thick_by_direct_absorption_percent": 20.6}, "structure": {"cell": {"a": 4.016, "b": 22.27, "c": 6.526}, "sites": [["Bi", "4b", 0.25, 0.1628, 0], ["Al", "4b", 0.25, 0.3827, 0.0562], ["Se", "4b", 0.25, 0.0699, 0.7061], ["Se", "4b", 0.25, 0.286, 0.2143], ["Se", "4b", 0.25, 0.4079, 0.7059]], "relaxed_in": "r²SCAN+rVV10", "starting_structure": "a calculated one from the Alexandria database"}, "ground_state": {"method": "r²SCAN+rVV10", "program": "dft", "energy_above_hull_meV_per_atom": 32, "magnetic_order": "none"}, "notes_on_the_results": {"notes": ["Every transition is moved up by 0.31 eV, which without the coupling would make the least direct gap 2.48 eV, as in HSE06. The coupling narrows r²SCAN's least direct gap by 0.60 eV, to 1.57 eV, which the shift makes 1.88 eV. It narrows r²SCAN's band gap by 0.62 eV, and the same change turns the 2.22 eV in HSE06 into 1.61 eV.", "The absorption at 589 nm is rough: near that height above the edge, a sum on this k-mesh without the coupling is up to 60% off the converged absorption. The absorption that is given below without the coupling is the converged one.", "All polarisations reach 1 per μm together, at 1.88 eV.", "Up to 9 eV, the mean ε₂, smoothed, has peaks of 11 at 2.9 eV and 9.9 at 4.3 eV.", "Light of 589 nm lies above the direct gap, so the index there is the real part of a complex one, which we haven't tested and which can change fast with the wavelength. The mean index rises by 0.0153 from 656 to 486 nm, for an Abbe number of 188.8, which doesn't count, since the crystal absorbs at or near those wavelengths.", "Sunlight (AM1.5G) offers 25.3 mA/cm² above the band gap of 1.61 eV, of which a film 500 nm thick on a mirror, with no reflection at its front, absorbs 17.3 by direct transitions. With only the radiative loss of a perfect absorber with that gap, a film's efficiency would be 20.6%.", "Without the coupling, by the same functional and shift, absorption would reach 1 per μm at 2.54 eV, which is 0.32 eV above its band gap of 2.22 eV; the spread between polarisations would be 0.13 eV; the index at 589 nm would be 3.29; a film's efficiency would be 10.3%."]}, "run_times": {"this_property": ["r²SCAN single point, 2 runs (10 atoms): 12 s (36 k-points) and 24 s (144 k-points) on 4 vCPUs (AMD EPYC).", "r²SCAN single point with band energies, 3 runs (10 atoms, 36 k-points): from 19 s (bands at 15 k-points) to 35 s (bands at 62 k-points) on 4 vCPUs (AMD EPYC), summing to 82 s.", "HSE06 single point with band energies (10 atoms, 36 k-points, bands at 4 k-points): 34 s on 16 vCPUs (AMD EPYC).", "r²SCAN+SOC single point with band energies (10 atoms, 36 k-points, with a search for the band edges over many further k-points): 28 s on 16 vCPUs (AMD EPYC).", "r²SCAN+SOC single point with independent-particle optics (10 atoms, 72 k-points, 1,944-point k-mesh for the optics, 104 empty bands): 50 min on 16 vCPUs (AMD EPYC).", "r²SCAN single point with independent-particle optics (10 atoms, 72 k-points, 1,944-point k-mesh for the optics, 52 empty bands): 3.5 min on 16 vCPUs (AMD EPYC).", "r²SCAN single point with independent-particle optics (10 atoms, 60 k-points, 52 empty bands): 4.0 min on 4 vCPUs (AMD EPYC).", "Together these used 15 vCPU-hours."]}}